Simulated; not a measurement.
{"formula": "Sr2TiMoO6", "space_group": "Pmmm", "property": "orbital make-up of the electronic states", "method": {"name": "r²SCAN+U (U = 1.4 eV on Ti and 2.7 eV on Mo), with Löwdin's projections of the states", "program": "our DFT code", "known_error": "In our tests on eleven compounds of Cr to Ni, VASP's U, which acts on other orbitals than our DFT code's, gave the d states 1 to 9 points more of the valence edge, in one made the lowest empty state another band's, and moved the d states' centre up by up to 0.4 eV and the anion's p down by up to 0.6 in the five where those were compared, while another choice of orbitals often changes a share by 10 to 60% of itself."}, "notes": ["Our DFT code projects the states on free atoms' orbitals, made orthogonal by Löwdin's method, and our own script averages over energy, so counts and shares are approximate.", "A shell's centre is the mean energy of the middle 80% of its filled states, over all its element's atoms, and its marks are the means around their 10% and 90% points. Its count includes its share of the bonds, so a formally empty shell has one too.", "What a shell has below the lowest energy that is counted, as in the 2s bands of N, O and F, is left out, so its count can be short.", "Energies are from the Fermi level, and states are counted down to −12 eV. A shell may have gaps between its marks, so its centre is a mean and needn't be a level. Weight in a distant band can pull a mark far out, and the centre too.", "The U lowers the filled states of the shell that it acts on and raises the empty ones, so these figures depend on its size.", "Densities of states are of both spins, and are converged to about 5%, except beside narrow peaks and in dips. Those at the Fermi level are averaged over about 0.1 eV, so beside a steep edge they take in its tail.", "The rest of the states lies in shells that aren't named, such as most elements' outer s, or in no orbital, as between the atoms. Most metals' empty p shells aren't projected on, so their neighbours' counts and shares take in part of that weight.", "The empty d shell of Sr is projected on for the shares, and not for the counts.", "The d shell of Sr is wide enough to take in part of the neighbours' states, so its weight at the Fermi level can be too high.", "The remaining notes are on the crystal's structure and ground state.", "r²SCAN+U can choose the wrong magnetic order, or give one to a crystal that really has none.", "With a U, an order of the d orbitals can distort a crystal far more than it really does."], "caution": "The crystal's structure or ground state is in some doubt; see the notes after the results.", "structure": {"cell": {"a": 3.909, "b": 3.989, "c": 7.965}, "sites": [["Sr", "2q", 0, 0, 0.2404], ["Ti", "1f", 0.5, 0.5, 0], ["Mo", "1h", 0.5, 0.5, 0.5], ["O", "1b", 0.5, 0, 0], ["O", "1d", 0.5, 0, 0.5], ["O", "1e", 0, 0.5, 0], ["O", "1g", 0, 0.5, 0.5], ["O", "2t", 0.5, 0.5, 0.2428]], "relaxed_in": "r²SCAN+U (U = 1.4 eV on Ti and 2.7 eV on Mo)", "starting_structure": "a guess, made by putting other elements into another crystal's structure, and relaxing or resizing it with learned potentials"}, "values": {"filled_shells": {"Ti 3d": {"electrons_per_atom": 2.0, "centre_eV": -5.2, "lower_mark_eV": -6.3, "upper_mark_eV": -3.1}, "Mo 4d": {"electrons_per_atom": 3.8, "centre_eV": -4.6, "lower_mark_eV": -7.2, "upper_mark_eV": -0.6}, "O 2p": {"electrons_per_atom": 5.1, "centre_eV": -4.43, "lower_mark_eV": -6.5, "upper_mark_eV": -2.7}}, "states_at_the_fermi_level_per_eV_per_atom": 0.065, "mean_states_per_eV_per_atom_in_ranges_from_the_fermi_level": {"−1.5 to 0 eV": 0.13, "−0.3 to 0 eV": 0.069, "0 to 0.3 eV": 0.066, "0 to 1.5 eV": 0.12}, "shares_at_the_fermi_level_percent": {"Mo 4d": 62, "O 2p": 30, "Sr 4d": 3, "Ti 3d": 2, "the rest": 3}, "states_at_the_fermi_level_per_eV_per_atom_of_its_element": {"Sr 4d": 0.009, "Ti 3d": 0.01, "Mo 4d": 0.4, "O 2p": 0.033}}, "ground_state": {"method": "r²SCAN+U", "program": "our DFT code", "energy_above_hull_meV_per_atom": 11, "magnetic_order": "antiferromagnetic", "kind_of_order_is_decided_in_this_method": false}, "notes_on_the_results": {"notes": ["Within 1.5 eV of the Fermi level the density of states, per eV and atom and averaged over about 0.1 eV, is highest (0.37) at −0.70 eV. It stays above half of that from −0.97 to −0.53 eV. Unaveraged, it is under 0.002, as in a gap or a very light band, from about −2.08 to −1.23 eV.", "The remaining notes are on the crystal's structure and ground state.", "The crystal's structure is within 0.1 Å of space group P4/mmm.", "The crystal's relaxation began in space group P4/mmm with 10 atoms in the primitive cell, and didn't keep that symmetry.", "The magnetic order is undecided, since the states that were compared may fill their orbitals differently.", "The electrons with a U may settle in several states, and this is the lowest that a search found in this cell.", "The crystal comes out as a metal with its U, which suits insulators: a U favours moments, and an order of charges or orbitals that would open a gap can be missed."]}, "run_times": {"this_property": ["Our DFT code, r²SCAN+U single point with density of states, 2 runs (20 atoms, 225 k-points, 1,377-point k-mesh for the density of states, spin-polarised): 77 s to 1.9 min each on 16 vCPUs (Intel Xeon).", "Of these, the runs added for the analysis of the shells (methods run: r²SCAN+U) used 21 vCPU-minutes.", "Of these, the runs added for the analysis of the Fermi level (methods run: r²SCAN+U) used 30 vCPU-minutes.", "A calculation may also rest on runs that weren't added for it."]}}